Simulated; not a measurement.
{"formula": "PrRu2B2", "space_group": "Fddd", "property": "electric field gradients and quadrupole couplings", "method": {"name": "r²SCAN", "program": "our DFT code", "known_error": "In our tests on 74 crystals, 83 quadrupole couplings of various elements lay typically 10% from the measured ones, and within 25% four times in five, though small ones can be far off."}, "notes": ["The gradients are for atoms at rest. Vzz is the tensor's principal value of largest size. A coupling is the size of eQVzz/h, for the isotope's tabulated quadrupole moment Q (Stone, IAEA, INDC(NDS)-0833, 2021).", "In our tests on five metals of lanthanides with 4f in the core, each relaxed in both codes, our DFT code's and VASP's gradients at atoms other than the lanthanide and Pt differed by up to a quarter, and small ones and their asymmetries by more.", "Any hyperfine field from the 4f moments of Pr is left out.", "The remaining notes are on the crystal's structure and ground state.", "Pr is calculated as trivalent, with its 4f electrons held in the core, so their moment and levels are left out. Its PAW file is pslibrary's, regenerated with an added f projector that was set by agreement with VASP."], "caution": "Some of these results are doubtful; see the notes after them.", "values": {"sites": {"Pr": {"Vzz_1e21_V_per_m2": null}, "Ru": {"Vzz_1e21_V_per_m2": 12.2, "asymmetry": 0.56, "isotope": "101Ru", "quadrupole_coupling_size_MHz": 136, "highest_NQR_line_MHz": 38.7}, "B": {"Vzz_1e21_V_per_m2": -1.1, "asymmetry": 0.73, "Vzz_axis": "at 19° to its shortest bond (to Ru)", "isotope": "11B", "quadrupole_coupling_size_MHz": 1.08, "highest_NQR_line_MHz": 0.587}}}, "structure": {"origin_choice": 2, "cell": {"a": 6.499, "b": 9.167, "c": 10.031}, "sites": [["Pr", "8a", 0.125, 0.125, 0.125], ["Ru", "16g", 0.125, 0.125, 0.4886], ["B", "16f", 0.125, 0.4444, 0.125]], "relaxed_in": "r²SCAN", "starting_structure": "a calculated one from the Materials Project"}, "ground_state": {"method": "r²SCAN", "program": "our DFT code", "energy_above_hull_meV_per_atom": 0, "magnetic_order_without_4f_moments": "none"}, "notes_on_the_results": {"notes": ["In 10²¹ V/m², Vzz comes out as +4.3 (asymmetry 0.55) at Pr. That isn't given as a value, since the 4f electrons are frozen as a round shell, which leaves out their own gradient.", "By Löwdin's projections, B's p orbital along the axis of Vzz holds 0.91 electrons, and the two across it 0.79 each on average. These counts move charge from anions to cations, so they compare only between sites with like neighbours, and to about 0.03 electron. In our tests an imbalance of under 0.2 electron followed the gradient poorly.", "At Ru, a coarser mesh of k-points may change the gradient by up to a quarter, or by 0.04 × 10²¹ V/m² where it is small."]}, "run_times": {"this_property": ["Our DFT code, r²SCAN single point with electric field gradients, 2 runs (10 atoms): 10 s (1,372 k-points) and 16 s (2,592 k-points) on 16 vCPUs (AMD EPYC).", "Our DFT code, r²SCAN single point (10 atoms, 576 k-points): 27 s on 4 vCPUs (AMD EPYC).", "Together these used 8.7 vCPU-minutes."]}}